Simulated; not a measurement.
{"material": "TiS on AlN(000-1)", "family": "contacts to nitride semiconductors", "design": {"semiconductor": "AlN", "face": "(000-1)", "contact": "TiS"}, "name": "TiS on AlN(000-1)", "semiconductor": "AlN", "semiconductor_face": "(000-1)", "contact": "TiS", "contact_structure": "relaxed from COD 9008918", "contact_space_group": "P6_3/mmc", "spin": "none, so any magnetic order is left out", "terminating_element": null, "segregated_element": null, "method": "Periodic cells of alternating semiconductor and contact, each with two interfaces and its own orientation of the contact, which takes the strain. The learned potential PET-MAD chose each cell's endings and arrangement. Our DFT code then relaxed all but the semiconductor's middle in r²SCAN (PAW, 480 eV). A barrier joins r²SCAN's Fermi level to the bulk's HSE06 band edges through the electrostatic potential in that middle, with spin–orbit coupling in the valence edge. It is the named face's, and the interface energy is the mean of that face's and the opposite one's. The interface energy is against the bulk semiconductor and the strained contact, whose strain energy is the learned potential's, at the chemical potentials given, which are in the middle of any range that is left free, and against the pure element for any added atoms. That with no reservoir has each cell at the potentials that favour it least, of those that the two crystals allow. A relaxation has settled once its forces are under 0.12 eV/Å and the next step promises under 0.03 eV, or once they are under 0.35 eV/Å and two steps have gained under 0.03 eV.", "check_against_measurements": {"summary": "This method failed its comparison with measurements on such contacts. Against published electron barriers of 13 contacts on GaN and AlN, it was 1.16 eV off (root mean square), though studies of n-type and p-type layers differ by more than that among themselves. Within one study, the difference between two contacts was 1.00 eV off, which is worse than the 0.42 eV of predicting none. AlGaN₂, BN, most compounds and interface energies are unchecked. That comparison came before the search was made to favour stoichiometric faces, and a rerun of most of its cases was still worse than predicting none. The calculated gaps of GaN and AlN are 3.15 and 5.61 eV, against a measured 3.43 (Liu et al., MRS Proceedings) and 6.02 (Physical Review B 82, 075208, 2010). So these values are this method's, and aren't known to be a real contact's.", "properties": {}}, "notes": ["with one cell, the barrier is that of the arrangement found, and another search could give a different one", "on this polar face the barrier is rough, as the potential's slope in the semiconductor's middle is followed in a straight line to the face", "every interface is clean and at 0 K; the search lets the outer 3 to 4 Å of each crystal mix, which for a reactive metal can take up most or all of the contact, as that may be only 11 Å thick", "the search is short and can miss the lowest arrangement, and the barriers have no image lowering or band bending", "the k-mesh is shifted to leave out the zone's centre, so states at a band's very edge aren't sampled; a negative barrier means that the Fermi level lies in the band, and its size is rough", "VASP supplied the band edges' small steps from the k-mesh to the true extrema, and the spin–orbit shift", "in choosing the cells, any more or less N than a stoichiometric face has was priced at whichever end of the semiconductor's range of chemical potentials favours it least", "the search could add or remove outer atoms, so the element that meets the contact needn't be the one that usually ends this face"], "electron_barrier_eV": 0.55, "hole_barrier_eV": 5.06, "hse06_band_gap_eV": 5.61, "interface_energy_J_per_m2": 1.29, "interface_energy_with_no_reservoir_J_per_m2": 1.29, "values_are": "means over the cells", "cells_without_a_result": 0, "barrier_standard_error_eV": 0.27, "barrier_standard_error_is": "from the 0.27 eV by which such a contact's cells usually scatter", "chemical_potentials_against_the_elements_eV": {"Al": -1.63, "N": -1.63, "Ti": -1.59, "S": -1.59}, "cells": [{"contact_face": "(0001)", "contact_strains_percent": [-4.9, -4.9], "area_angstrom2": 25.1, "formula": "Al27N27S15Ti15", "electron_barrier_eV": 0.55, "hole_barrier_eV": 5.06, "interface_energy_J_per_m2": 1.29, "rough_electron_barrier_at_the_opposite_face_eV": 1.48, "k_mesh": [6, 6, 1], "largest_force_eV_per_angstrom": 0.017, "relaxation_settled": true, "thickest_mixed_layer_angstrom": 0.0, "contact_atoms": 30, "contact_atoms_over_3.6_angstrom_from_the_semiconductors": 21, "structure_from_the_learned_potential": {"lattice_angstrom": [[4.659, 2.69, 0.0], [-4.659, 2.69, 0.0], [1.549, 0.894, 39.17]], "species": ["S", "S", "S", "Ti", "Ti", "Ti", "S", "S", "S", "Al", "Al", "Al", "N", "N", "N", "Al", "Al", "Al", "N", "N", "N", "Al", "Al", "Al", "N", "N", "N", "Al", "Al", "Al", "N", "N", "N", "Al", "Al", "Al", "N", "N", "N", "Al", "Al", "Al", "N", "N", "N", "Al", "Al", "Al", "N", "N", "N", "Al", "Al", "Al", "N", "N", "N", "Al", "Al", "Al", "N", "N", "N", "Ti", "Ti", "Ti", "S", "S", "S", "Ti", "Ti", "Ti", "S", "S", "S", "Ti", "Ti", "Ti", "S", "S", "S", "Ti", "Ti", "Ti"], "cartesian_positions_angstrom": [[0.006, 1.795, -15.751], [-3.1, 1.795, -15.751], [-1.547, 4.485, -15.751], [1.558, 0.897, -14.065], [-1.547, 0.897, -14.065], [0.006, 3.587, -14.065], [-1.546, 2.69, -12.526], [1.559, 2.69, -12.526], [-4.652, 2.69, -12.526], [1.554, 2.69, -10.201], [-1.551, 2.69, -10.201], [0.002, 0.001, -10.201], [-1.552, 0.896, -9.67], [1.555, 0.896, -9.67], [0.001, 3.587, -9.67], [-1.553, 0.896, -7.725], [0.001, 3.587, -7.725], [1.554, 0.896, -7.725], [1.553, 2.689, -7.182], [-1.552, 2.689, -7.182], [0.001, 0.0, -7.182], [-1.552, 2.689, -5.257], [0.001, -0.001, -5.257], [1.554, 2.69, -5.257], [1.553, 0.896, -4.696], [-1.552, 0.896, -4.696], [0.0, 3.585, -4.696], [1.553, 0.897, -2.781], [-1.553, 0.897, -2.781], [0.0, 3.586, -2.781], [-1.553, 2.69, -2.193], [0.0, 0.0, -2.193], [1.553, 2.69, -2.193], [-1.553, 2.69, -0.294], [0.0, 0.0, -0.294], [1.553, 2.69, -0.294], [1.553, 0.897, 0.294], [-1.553, 0.897, 0.294], [0.0, 3.586, 0.294], [1.553, 0.897, 2.193], [-1.553, 0.897, 2.193], [0.0, 3.586, 2.193], [-1.553, 2.69, 2.781], [0.0, 0.0, 2.781], [1.553, 2.69, 2.781], [-1.552, 2.69, 4.659], [0.001, 0.0, 4.659], [1.554, 2.69, 4.659], [1.553, 0.896, 5.294], [-1.553, 0.896, 5.294], [0.0, 3.586, 5.294], [-0.001, 3.587, 7.159], [1.552, 0.897, 7.159], [-1.554, 0.898, 7.159], [-1.553, 2.69, 7.806], [1.553, 2.69, 7.806], [-0.0, 0.0, 7.806], [1.555, 2.691, 9.652], [-1.551, 2.691, 9.652], [-4.657, 2.691, 9.652], [-1.552, 0.896, 10.373], [0.001, 3.586, 10.373], [-3.105, 3.586, 10.373], [-0.0, 1.793, 11.914], [-1.553, 4.483, 11.914], [-3.106, 1.793, 11.914], [1.553, 0.896, 13.527], [-0.0, 3.586, 13.527], [-1.553, 0.896, 13.527], [1.553, 4.483, 15.204], [-1.553, 4.483, 15.204], [0.0, 1.793, 15.204], [1.554, 2.69, 16.848], [-1.552, 2.69, 16.848], [-4.658, 2.69, 16.848], [-3.104, 1.793, 18.499], [-1.552, 4.482, 18.499], [0.002, 1.793, 18.499], [0.002, 3.586, 20.143], [-3.104, 3.586, 20.143], [-1.551, 0.896, 20.143], [-3.104, 1.792, 21.801], [-1.551, 4.482, 21.801], [0.002, 1.792, 21.801]]}, "structure_relaxed_in_r2scan": {"lattice_angstrom": [[4.659, 2.69, 0.0], [-4.659, 2.69, 0.0], [1.553, 0.896, 39.154]], "species": ["S", "S", "S", "Ti", "Ti", "Ti", "S", "S", "S", "Al", "Al", "Al", "N", "N", "N", "Al", "Al", "Al", "N", "N", "N", "Al", "Al", "Al", "N", "N", "N", "Al", "Al", "Al", "N", "N", "N", "Al", "Al", "Al", "N", "N", "N", "Al", "Al", "Al", "N", "N", "N", "Al", "Al", "Al", "N", "N", "N", "Al", "Al", "Al", "N", "N", "N", "Al", "Al", "Al", "N", "N", "N", "Ti", "Ti", "Ti", "S", "S", "S", "Ti", "Ti", "Ti", "S", "S", "S", "Ti", "Ti", "Ti", "S", "S", "S", "Ti", "Ti", "Ti"], "cartesian_positions_angstrom": [[0.001, 1.793, -15.769], [-3.105, 1.793, -15.769], [-1.552, 4.483, -15.769], [1.554, 0.896, -14.093], [-1.552, 0.896, -14.093], [0.001, 3.586, -14.093], [-1.552, 2.69, -12.536], [1.554, 2.69, -12.536], [-4.658, 2.69, -12.536], [1.553, 2.69, -10.257], [-1.552, 2.69, -10.257], [0.0, 0.0, -10.257], [-1.553, 0.897, -9.664], [1.554, 0.897, -9.664], [0.001, 3.587, -9.664], [-1.552, 0.897, -7.765], [0.0, 3.586, -7.765], [1.553, 0.897, -7.765], [1.554, 2.69, -7.17], [-1.553, 2.69, -7.17], [0.0, -0.0, -7.17], [-1.553, 2.69, -5.273], [0.0, 0.0, -5.273], [1.553, 2.69, -5.273], [1.553, 0.897, -4.677], [-1.553, 0.897, -4.677], [0.0, 3.587, -4.677], [1.553, 0.897, -2.781], [-1.553, 0.897, -2.781], [0.0, 3.586, -2.781], [-1.553, 2.69, -2.193], [0.0, 0.0, -2.193], [1.553, 2.69, -2.193], [-1.553, 2.69, -0.294], [0.0, 0.0, -0.294], [1.553, 2.69, -0.294], [1.553, 0.897, 0.294], [-1.553, 0.897, 0.294], [0.0, 3.586, 0.294], [1.553, 0.897, 2.193], [-1.553, 0.897, 2.193], [0.0, 3.586, 2.193], [-1.553, 2.69, 2.781], [0.0, 0.0, 2.781], [1.553, 2.69, 2.781], [-1.553, 2.689, 4.679], [0.0, -0.0, 4.679], [1.553, 2.69, 4.679], [1.553, 0.896, 5.275], [-1.553, 0.896, 5.275], [0.0, 3.586, 5.275], [0.0, 3.586, 7.174], [1.553, 0.896, 7.174], [-1.553, 0.896, 7.174], [-1.553, 2.689, 7.766], [1.553, 2.689, 7.766], [0.0, -0.001, 7.766], [1.553, 2.689, 9.658], [-1.552, 2.689, 9.658], [-4.658, 2.689, 9.658], [-1.552, 0.896, 10.275], [0.0, 3.586, 10.275], [-3.105, 3.586, 10.275], [0.0, 1.792, 11.877], [-1.552, 4.481, 11.877], [-3.105, 1.792, 11.877], [1.554, 0.897, 13.473], [0.001, 3.587, 13.473], [-1.552, 0.897, 13.473], [1.554, 4.483, 15.141], [-1.552, 4.483, 15.141], [0.001, 1.793, 15.141], [1.554, 2.692, 16.792], [-1.552, 2.692, 16.792], [-4.658, 2.692, 16.792], [-3.105, 1.794, 18.449], [-1.552, 4.484, 18.449], [0.001, 1.794, 18.449], [0.001, 3.588, 20.096], [-3.105, 3.588, 20.096], [-1.552, 0.898, 20.096], [-3.105, 1.793, 21.765], [-1.552, 4.483, 21.765], [0.001, 1.793, 21.765]]}}], "run_times": ["structure search with the learned potential PET-MAD, 2 runs (84 to 178 atoms): 391 to 1,228 s each on 16 vCPUs (AMD EPYC).", "r²SCAN relaxation in our DFT code (84 atoms): 147 s on 16 vCPUs (Intel Xeon).", "r²SCAN single point in our DFT code (84 atoms): 269 s on 16 vCPUs (Intel Xeon)."]}